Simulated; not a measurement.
{"material": "amorphous Al₀.₅Sc₀.₅O₀.₉₁N₀.₃₉ on 4H-SiC", "family": "amorphous insulators on GaN and silicon carbide", "design": {"channel": "4H-SiC", "host": "Al", "guest": "Sc", "share": 0.5, "nitrogen": 0.3}, "what": "one periodic stack of amorphous Al₀.₅Sc₀.₅O₀.₉₁N₀.₃₉ and 4H-SiC(0001), with two interfaces", "formula": "Al24Sc24C120H24N22O51Si120", "method": "Quenched from the melt with the learned potential PET-MAD, and partly relaxed in r²SCAN with the channel's inner planes held. The barriers use this stack's line-up, HSE06 edges for the channel, and dielectric-dependent PBE0 edges for the vibrating glass. The channel is two mirrored halves, whose backs are capped with hydrogen and face each other across a gap.", "check_against_measurements": {"summary": "Barriers for holes were compared with 18 photoemission values from three groups, mostly of simple oxides on GaN. A change of insulator within one group's values was 0.63 eV off, against 1.03 eV for predicting no change, but among the metal oxides alone it was hardly better than predicting no change. Barriers for electrons failed the same check (1.6 eV off, no better than no change), and oxynitrides, the interface's own dipole and the other properties are unchecked.", "properties": {"barrier for holes": {"bar": "missed, with an error in a change of 0.63 eV, where 0.5 was allowed and predicting no change gives 1.03", "least_change_taken_as_resolved": "0.65 eV"}}, "failed": {"barrier for electrons": "an error in a change of 1.63 eV, against a bar of 0.50 and 1.60 for predicting no change"}}, "known_limit": "Against 12 measured cases on GaN and SiC, ten of this method's conduction edges were within about 0.8 eV, as often high as low. MgO's was about 3 eV too low, and that of an oxide of Al and Ti 1.5 eV too high. So a change in the barrier for electrons between insulators was no better than predicting none.", "caveats": ["By our own rule, a cell is partly crystallised if its cations' strongest Bragg peak is over half a perfect crystal's. Glassy ones have 0.15 to 0.4 of it, and some lie between.", "The hybrid's gaps of these glasses can miss those of real films by about 2 eV either way. Silica's is 9.9 eV against a measured 8.9 (Afanas'ev and Stesmans, 2000), and MgO's barriers on GaN are 2.3 eV for holes and 0.1 for electrons, against a measured 1.2 and 2.8 (Supardan and colleagues, 2019)."], "against_photoemission": "This very pair wasn't compared. In the check's Al₂O₃ on 4H-SiC, the insulator's conduction edge over the channel's valence edge is 0.82 eV below one group's measured value, and the barrier for holes is 0.71 eV above one group's measured value. In the check's Al₂Hf₂O₇ on 4H-SiC, the insulator's conduction edge over the channel's valence edge is 0.24 eV below one group's measured value, and the barrier for holes is 1.01 eV above one group's measured value. Nitrogen moves the valence edge, and this design may miss by another amount.", "quench_ps": 13.8, "partly_crystallised": false, "strongest_bragg_peak_of_the_cations": 0.209, "barriers_ev": {"electrons": 0.878, "holes": 0.873}, "r2scan_gap_at_one_k_point_ev": 1.477, "largest_force_left_ev_angstrom": 0.079, "structure_from_learned_potential": {"lattice_angstrom": [[9.228, 5.328, 0.0], [-9.228, 5.328, 0.0], [0.0, 0.0, 44.913]], "sites_fractional": [["Si", 0.9989, 0.4979, 0.6104], ["Si", 0.1602, 0.8327, 0.6105], ["Si", 0.9993, 0.9985, 0.611], ["Si", 0.161, 0.3319, 0.6095], ["Si", 0.3333, 0.6739, 0.6129], ["Si", 0.3268, 0.1663, 0.6102], ["Si", 0.4986, 0.4992, 0.6024], ["Si", 0.667, 0.8401, 0.6109], ["Si", 0.499, 0.0033, 0.6098], ["Si", 0.6624, 0.3298, 0.613], ["Si", 0.8334, 0.6642, 0.6099], ["Si", 0.8331, 0.1645, 0.6089], ["C", 0.1651, 0.6669, 0.5969], ["C", 0.3296, 0.0006, 0.5966], ["C", 0.1637, 0.1676, 0.596], ["C", 0.3311, 0.5019, 0.5976], ["C", 0.4989, 0.8349, 0.5965], ["C", 0.497, 0.331, 0.5962], ["C", 0.6657, 0.6685, 0.5974], ["C", 0.8334, 0.9987, 0.5955], ["C", 0.6665, 0.1676, 0.5962], ["C", 0.8304, 0.4966, 0.5969], ["C", 0.996, 0.8319, 0.5954], ["C", 0.9988, 0.3338, 0.5953], ["Si", 0.1664, 0.6671, 0.5547], ["Si", 0.3323, 0.9997, 0.5544], ["Si", 0.1655, 0.1662, 0.5541], ["Si", 0.3321, 0.5004, 0.5538], ["Si", 0.4998, 0.8342, 0.5545], ["Si", 0.4996, 0.3321, 0.5535], ["Si", 0.6675, 0.668, 0.5537], ["Si", 0.8333, 0.9998, 0.554], ["Si", 0.6669, 0.1671, 0.5544], ["Si", 0.8333, 0.499, 0.5546], ["Si", 0.9996, 0.8331, 0.554], ["Si", 0.9994, 0.3332, 0.5537], ["C", 0.1667, 0.5, 0.5402], ["C", 0.3333, 0.8333, 0.5402], ["C", 0.1667, 1.0, 0.5402], ["C", 0.3333, 0.3333, 0.5402], ["C", 0.5, 0.6667, 0.5402], ["C", 0.5, 0.1667, 0.5402], ["C", 0.6667, 0.5, 0.5402], ["C", 0.8333, 0.8333, 0.5402], ["C", 0.6667, 1.0, 0.5402], ["C", 0.8333, 0.3333, 0.5402], ["C", 0.0, 0.6667, 0.5402], ["C", 0.0, 0.1667, 0.5402], ["Si", 0.1667, 0.5, 0.498], ["Si", 0.3333, 0.8333, 0.498], ["Si", 0.1667, 1.0, 0.498], ["Si", 0.3333, 0.3333, 0.498], ["Si", 0.5, 0.6667, 0.498], ["Si", 0.5, 0.1667, 0.498], ["Si", 0.6667, 0.5, 0.498], ["Si", 0.8333, 0.8333, 0.498], ["Si", 0.6667, 1.0, 0.498], ["Si", 0.8333, 0.3333, 0.498], ["Si", 0.0, 0.6667, 0.498], ["Si", 0.0, 0.1667, 0.498], ["C", 0.1667, 0.6667, 0.484], ["C", 0.3333, 0.0, 0.484], ["C", 0.1667, 0.1667, 0.484], ["C", 0.3333, 0.5, 0.484], ["C", 0.5, 0.8333, 0.484], ["C", 0.5, 0.3333, 0.484], ["C", 0.6667, 0.6667, 0.484], ["C", 0.8333, 0.0, 0.484], ["C", 0.6667, 0.1667, 0.484], ["C", 0.8333, 0.5, 0.484], ["C", 0.0, 0.8333, 0.484], ["C", 0.0, 0.3333, 0.484], ["Si", 0.1667, 0.6667, 0.442], ["Si", 0.3333, 0.0, 0.442], ["Si", 0.1667, 0.1667, 0.442], ["Si", 0.3333, 0.5, 0.442], ["Si", 0.5, 0.8333, 0.442], ["Si", 0.5, 0.3333, 0.442], ["Si", 0.6667, 0.6667, 0.442], ["Si", 0.8333, 0.0, 0.442], ["Si", 0.6667, 0.1667, 0.442], ["Si", 0.8333, 0.5, 0.442], ["Si", 0.0, 0.8333, 0.442], ["Si", 0.0, 0.3333, 0.442], ["C", 1.0, 0.5, 0.4281], ["C", 0.1667, 0.8333, 0.4281], ["C", 0.0, 0.0, 0.4281], ["C", 0.1667, 0.3333, 0.4281], ["C", 0.3333, 0.6667, 0.4281], ["C", 0.3333, 0.1667, 0.4281], ["C", 0.5, 0.5, 0.4281], ["C", 0.6667, 0.8333, 0.4281], ["C", 0.5, 1.0, 0.4281], ["C", 0.6667, 0.3333, 0.4281], ["C", 0.8333, 0.6667, 0.4281], ["C", 0.8333, 0.1667, 0.4281], ["Si", 1.0, 0.5, 0.3859], ["Si", 0.1667, 0.8333, 0.3859], ["Si", 0.0, 0.0, 0.3859], ["Si", 0.1667, 0.3333, 0.3859], ["Si", 0.3333, 0.6667, 0.3859], ["Si", 0.3333, 0.1667, 0.3859], ["Si", 0.5, 0.5, 0.3859], ["Si", 0.6667, 0.8333, 0.3859], ["Si", 0.5, 1.0, 0.3859], ["Si", 0.6667, 0.3333, 0.3859], ["Si", 0.8333, 0.6667, 0.3859], ["Si", 0.8333, 0.1667, 0.3859], ["C", 0.1667, 0.6667, 0.3719], ["C", 0.3333, 0.0, 0.3719], ["C", 0.1667, 0.1667, 0.3719], ["C", 0.3333, 0.5, 0.3719], ["C", 0.5, 0.8333, 0.3719], ["C", 0.5, 0.3333, 0.3719], ["C", 0.6667, 0.6667, 0.3719], ["C", 0.8333, 0.0, 0.3719], ["C", 0.6667, 0.1667, 0.3719], ["C", 0.8333, 0.5, 0.3719], ["C", 0.0, 0.8333, 0.3719], ["C", 0.0, 0.3333, 0.3719], ["H", 0.1667, 0.6667, 0.3481], ["H", 0.3333, 0.0, 0.3481], ["H", 0.1667, 0.1667, 0.3481], ["H", 0.3333, 0.5, 0.3481], ["H", 0.5, 0.8333, 0.3481], ["H", 0.5, 0.3333, 0.3481], ["H", 0.6667, 0.6667, 0.3481], ["H", 0.8333, 0.0, 0.3481], ["H", 0.6667, 0.1667, 0.3481], ["H", 0.8333, 0.5, 0.3481], ["H", 0.0, 0.8333, 0.3481], ["H", 0.0, 0.3333, 0.3481], ["Si", 0.9942, 0.4974, 0.0014], ["Si", 0.1664, 0.8329, 0.0009], ["Si", 0.0007, 0.0036, 0.0022], ["Si", 0.1647, 0.3334, 0.9981], ["Si", 0.3297, 0.6635, 0.9982], ["Si", 0.3307, 0.167, 0.0005], ["Si", 0.5042, 0.5038, 0.997], ["Si", 0.6676, 0.8345, 0.9979], ["Si", 0.5022, 0.9994, 0.0002], ["Si", 0.665, 0.3327, 0.0014], ["Si", 0.835, 0.6707, 0.0004], ["Si", 0.8333, 0.1675, 0.9997], ["C", 0.1645, 0.6655, 0.0135], ["C", 0.3345, 0.0004, 0.0133], ["C", 0.167, 0.1694, 0.0146], ["C", 0.3342, 0.4998, 0.0126], ["C", 0.4984, 0.8313, 0.013], ["C", 0.498, 0.3341, 0.0133], ["C", 0.6673, 0.6686, 0.0133], ["C", 0.8325, 0.0008, 0.0141], ["C", 0.666, 0.1665, 0.0143], ["C", 0.8306, 0.5013, 0.0149], ["C", 0.0016, 0.8354, 0.0146], ["C", 0.9995, 0.3335, 0.0138], ["Si", 0.1666, 0.6663, 0.0559], ["Si", 0.3338, 0.0002, 0.056], ["Si", 0.167, 0.1679, 0.0563], ["Si", 0.3339, 0.5001, 0.055], ["Si", 0.4999, 0.8325, 0.0554], ["Si", 0.4993, 0.334, 0.0558], ["Si", 0.6662, 0.667, 0.0555], ["Si", 0.8327, 0.9999, 0.056], ["Si", 0.6666, 0.1663, 0.0562], ["Si", 0.8327, 0.5003, 0.0565], ["Si", 1.0, 0.8334, 0.0565], ["Si", 0.0002, 0.3331, 0.0559], ["C", 0.1667, 0.5, 0.07], ["C", 0.3333, 0.8333, 0.07], ["C", 0.1667, 1.0, 0.07], ["C", 0.3333, 0.3333, 0.07], ["C", 0.5, 0.6667, 0.07], ["C", 0.5, 0.1667, 0.07], ["C", 0.6667, 0.5, 0.07], ["C", 0.8333, 0.8333, 0.07], ["C", 0.6667, 1.0, 0.07], ["C", 0.8333, 0.3333, 0.07], ["C", 0.0, 0.6667, 0.07], ["C", 0.0, 0.1667, 0.07], ["Si", 0.1667, 0.5, 0.1121], ["Si", 0.3333, 0.8333, 0.1121], ["Si", 0.1667, 1.0, 0.1121], ["Si", 0.3333, 0.3333, 0.1121], ["Si", 0.5, 0.6667, 0.1121], ["Si", 0.5, 0.1667, 0.1121], ["Si", 0.6667, 0.5, 0.1121], ["Si", 0.8333, 0.8333, 0.1121], ["Si", 0.6667, 1.0, 0.1121], ["Si", 0.8333, 0.3333, 0.1121], ["Si", 0.0, 0.6667, 0.1121], ["Si", 0.0, 0.1667, 0.1121], ["C", 0.1667, 0.6667, 0.1262], ["C", 0.3333, 0.0, 0.1262], ["C", 0.1667, 0.1667, 0.1262], ["C", 0.3333, 0.5, 0.1262], ["C", 0.5, 0.8333, 0.1262], ["C", 0.5, 0.3333, 0.1262], ["C", 0.6667, 0.6667, 0.1262], ["C", 0.8333, 0.0, 0.1262], ["C", 0.6667, 0.1667, 0.1262], ["C", 0.8333, 0.5, 0.1262], ["C", 0.0, 0.8333, 0.1262], ["C", 0.0, 0.3333, 0.1262], ["Si", 0.1667, 0.6667, 0.1682], ["Si", 0.3333, 0.0, 0.1682], ["Si", 0.1667, 0.1667, 0.1682], ["Si", 0.3333, 0.5, 0.1682], ["Si", 0.5, 0.8333, 0.1682], ["Si", 0.5, 0.3333, 0.1682], ["Si", 0.6667, 0.6667, 0.1682], ["Si", 0.8333, 0.0, 0.1682], ["Si", 0.6667, 0.1667, 0.1682], ["Si", 0.8333, 0.5, 0.1682], ["Si", 0.0, 0.8333, 0.1682], ["Si", 0.0, 0.3333, 0.1682], ["C", 1.0, 0.5, 0.1821], ["C", 0.1667, 0.8333, 0.1821], ["C", 0.0, 0.0, 0.1821], ["C", 0.1667, 0.3333, 0.1821], ["C", 0.3333, 0.6667, 0.1821], ["C", 0.3333, 0.1667, 0.1821], ["C", 0.5, 0.5, 0.1821], ["C", 0.6667, 0.8333, 0.1821], ["C", 0.5, 1.0, 0.1821], ["C", 0.6667, 0.3333, 0.1821], ["C", 0.8333, 0.6667, 0.1821], ["C", 0.8333, 0.1667, 0.1821], ["Si", 1.0, 0.5, 0.2242], ["Si", 0.1667, 0.8333, 0.2242], ["Si", 0.0, 0.0, 0.2242], ["Si", 0.1667, 0.3333, 0.2242], ["Si", 0.3333, 0.6667, 0.2242], ["Si", 0.3333, 0.1667, 0.2242], ["Si", 0.5, 0.5, 0.2242], ["Si", 0.6667, 0.8333, 0.2242], ["Si", 0.5, 1.0, 0.2242], ["Si", 0.6667, 0.3333, 0.2242], ["Si", 0.8333, 0.6667, 0.2242], ["Si", 0.8333, 0.1667, 0.2242], ["C", 0.1667, 0.6667, 0.2383], ["C", 0.3333, 0.0, 0.2383], ["C", 0.1667, 0.1667, 0.2383], ["C", 0.3333, 0.5, 0.2383], ["C", 0.5, 0.8333, 0.2383], ["C", 0.5, 0.3333, 0.2383], ["C", 0.6667, 0.6667, 0.2383], ["C", 0.8333, 0.0, 0.2383], ["C", 0.6667, 0.1667, 0.2383], ["C", 0.8333, 0.5, 0.2383], ["C", 0.0, 0.8333, 0.2383], ["C", 0.0, 0.3333, 0.2383], ["H", 0.1667, 0.6667, 0.2621], ["H", 0.3333, 0.0, 0.2621], ["H", 0.1667, 0.1667, 0.2621], ["H", 0.3333, 0.5, 0.2621], ["H", 0.5, 0.8333, 0.2621], ["H", 0.5, 0.3333, 0.2621], ["H", 0.6667, 0.6667, 0.2621], ["H", 0.8333, 0.0, 0.2621], ["H", 0.6667, 0.1667, 0.2621], ["H", 0.8333, 0.5, 0.2621], ["H", 0.0, 0.8333, 0.2621], ["H", 0.0, 0.3333, 0.2621], ["Sc", 0.8078, 0.4732, 0.674], ["Al", 0.3949, 0.3761, 0.8396], ["Al", 0.1661, 0.1615, 0.9426], ["O", 0.3211, 0.1611, 0.9632], ["O", 0.6819, 0.4562, 0.9167], ["Al", 0.8409, 0.9968, 0.6709], ["Sc", 0.3357, 0.4958, 0.9403], ["O", 0.9431, 0.208, 0.8039], ["Al", 0.9225, 0.505, 0.7768], ["N", 0.9108, 0.0478, 0.8685], ["O", 0.922, 0.974, 0.7814], ["O", 0.8834, 0.3421, 0.6943], ["O", 0.3625, 0.8421, 0.8993], ["N", 0.846, 0.4445, 0.8131], ["Sc", 0.3368, 0.6884, 0.8705], ["O", 0.9655, 0.4865, 0.9652], ["O", 0.6868, 0.5313, 0.7032], ["N", 0.3373, 0.684, 0.6505], ["O", 0.9951, 0.6951, 0.6936], ["O", 0.357, 0.9087, 0.6949], ["O", 0.3575, 0.0155, 0.8516], ["Sc", 0.524, 0.0364, 0.8778], ["O", 0.0684, 0.4658, 0.7728], ["O", 0.5473, 0.8183, 0.8586], ["O", 0.5122, 0.9975, 0.9628], ["O", 0.8539, 0.1618, 0.6449], ["O", 0.318, 0.1728, 0.6467], ["O", 0.8105, 0.4657, 0.7457], ["O", 0.949, 0.5721, 0.9135], ["Sc", 0.971, 0.0411, 0.7301], ["O", 0.7576, 0.5469, 0.8581], ["Al", 0.6661, 0.7006, 0.7109], ["Sc", 0.3163, 0.2364, 0.7842], ["Sc", 0.3362, 0.542, 0.6825], ["Sc", 0.4661, 0.1438, 0.6751], ["O", 0.6358, 0.9832, 0.7948], ["Sc", 0.5458, 0.5661, 0.7778], ["Al", 0.632, 0.3856, 0.7313], ["O", 0.1366, 0.826, 0.6466], ["Al", 0.9226, 0.925, 0.8941], ["O", 0.0576, 0.9024, 0.741], ["Sc", 0.4969, 0.3051, 0.9334], ["N", 0.0937, 0.9733, 0.9138], ["O", 0.6081, 0.2223, 0.7139], ["O", 0.2813, 0.1163, 0.7051], ["Al", 0.6782, 0.0062, 0.946], ["N", 0.7723, 0.7415, 0.9024], ["Al", 0.8129, 0.5918, 0.8946], ["N", 0.6413, 0.3217, 0.6501], ["N", 0.0337, 0.8692, 0.8251], ["O", 0.523, 0.3269, 0.8303], ["Al", 0.6962, 0.3631, 0.841], ["O", 0.2135, 0.5828, 0.7089], ["O", 0.3057, 0.3479, 0.6907], ["Al", 0.7619, 0.1866, 0.7152], ["Al", 0.0298, 0.2869, 0.7642], ["Al", 0.6892, 0.692, 0.9432], ["N", 0.0061, 0.9979, 0.6492], ["Al", 0.8267, 0.1515, 0.8836], ["O", 0.31, 0.6485, 0.962], ["Al", 0.3095, 0.2773, 0.7254], ["O", 0.2972, 0.8042, 0.751], ["O", 0.2359, 0.5275, 0.9033], ["N", 0.2195, 0.2116, 0.8478], ["O", 0.8193, 0.1579, 0.9637], ["N", 0.6567, 0.6846, 0.8161], ["Al", 0.8186, 0.5002, 0.9468], ["Al", 0.0153, 0.8507, 0.9472], ["Al", 0.9828, 0.3084, 0.6674], ["O", 0.1628, 0.8394, 0.9635], ["O", 0.9978, 0.4801, 0.6474], ["Sc", 0.2721, 0.9545, 0.735], ["O", 0.0109, 0.1662, 0.6902], ["Sc", 0.8497, 0.6652, 0.8193], ["N", 0.847, 0.8524, 0.6979], ["O", 0.8369, 0.6624, 0.6462], ["N", 0.8578, 0.1548, 0.7462], ["Sc", 0.5203, 0.8721, 0.6765], ["O", 0.7088, 0.03, 0.693], ["N", 0.1603, 0.3227, 0.9599], ["O", 0.4128, 0.6492, 0.7723], ["O", 0.6698, 0.342, 0.9649], ["O", 0.0194, 0.0056, 0.9654], ["N", 0.469, 0.3527, 0.7515], ["Sc", 0.1613, 0.3333, 0.8776], ["Sc", 0.8914, 0.691, 0.7323], ["Sc", 0.2693, 0.0996, 0.8814], ["N", 0.5224, 0.5156, 0.958], ["Sc", 0.244, 0.8871, 0.8202], ["O", 0.0974, 0.4177, 0.8423], ["Al", 0.0406, 0.8967, 0.7816], ["O", 0.9637, 0.6938, 0.7775], ["N", 0.4979, 0.7037, 0.7075], ["Al", 0.9617, 0.8176, 0.6687], ["Sc", 0.5241, 0.8007, 0.812], ["O", 0.2454, 0.0141, 0.7826], ["N", 0.7482, 0.2285, 0.8566], ["O", 0.2867, 0.281, 0.9121], ["O", 0.4988, 0.0122, 0.6459], ["Al", 0.1737, 0.1807, 0.6693], ["Al", 0.9101, 0.3237, 0.8298], ["Sc", 0.6266, 0.6836, 0.8616], ["Sc", 0.1878, 0.7181, 0.6784], ["N", 0.2998, 0.724, 0.8257], ["Al", 0.8069, 0.0557, 0.7817], ["N", 0.442, 0.1258, 0.9075], ["O", 0.9795, 0.2903, 0.9019], ["Sc", 0.0158, 0.0614, 0.8305], ["O", 0.6789, 0.8615, 0.647], ["N", 0.163, 0.2321, 0.7532], ["O", 0.4173, 0.5177, 0.864], ["N", 0.6744, 0.8417, 0.9597], ["N", 0.8476, 0.6816, 0.9611], ["O", 0.3518, 0.4248, 0.8045], ["Al", 0.3588, 0.6923, 0.7368], ["O", 0.6825, 0.0426, 0.908], ["Sc", 0.0536, 0.4609, 0.927], ["Sc", 0.343, 0.9438, 0.9335], ["Sc", 0.229, 0.5334, 0.8051], ["O", 0.1506, 0.3293, 0.6467], ["O", 0.7064, 0.6837, 0.7488]]}, "structure_after_r2scan": {"lattice_angstrom": [[9.228, 5.328, 0.0], [-9.228, 5.328, 0.0], [0.0, 0.0, 44.913]], "sites_fractional": [["Si", 0.0013, 0.4984, 0.6105], ["Si", 0.1624, 0.8332, 0.6106], ["Si", 0.002, 0.9993, 0.6113], ["Si", 0.1635, 0.3323, 0.6098], ["Si", 0.3358, 0.6746, 0.6132], ["Si", 0.3294, 0.1671, 0.6101], ["Si", 0.5002, 0.4996, 0.603], ["Si", 0.6695, 0.8408, 0.6109], ["Si", 0.5016, 0.0041, 0.6099], ["Si", 0.6648, 0.3311, 0.6129], ["Si", 0.8358, 0.6652, 0.61], ["Si", 0.8355, 0.165, 0.609], ["C", 0.1672, 0.6675, 0.5972], ["C", 0.3319, 0.0011, 0.5967], ["C", 0.1658, 0.1681, 0.596], ["C", 0.3328, 0.5025, 0.5977], ["C", 0.5013, 0.8358, 0.5967], ["C", 0.4991, 0.332, 0.5961], ["C", 0.6676, 0.6691, 0.5974], ["C", 0.8357, 0.9994, 0.5956], ["C", 0.6689, 0.1684, 0.5963], ["C", 0.8328, 0.4978, 0.597], ["C", 0.9983, 0.8328, 0.5955], ["C", 0.0007, 0.3342, 0.5954], ["Si", 0.1668, 0.6672, 0.5549], ["Si", 0.3324, 0.9997, 0.5545], ["Si", 0.1657, 0.1662, 0.5542], ["Si", 0.3326, 0.5004, 0.5539], ["Si", 0.5001, 0.8342, 0.5547], ["Si", 0.4999, 0.3323, 0.5536], ["Si", 0.6675, 0.6678, 0.5537], ["Si", 0.8337, 0.9998, 0.5541], ["Si", 0.6676, 0.1673, 0.5545], ["Si", 0.8337, 0.4991, 0.5547], ["Si", 0.9999, 0.8332, 0.5542], ["Si", 0.9997, 0.3331, 0.5539], ["C", 0.1667, 0.5, 0.5402], ["C", 0.3333, 0.8333, 0.5402], ["C", 0.1667, 1.0, 0.5402], ["C", 0.3333, 0.3333, 0.5402], ["C", 0.5, 0.6667, 0.5402], ["C", 0.5, 0.1667, 0.5402], ["C", 0.6667, 0.5, 0.5402], ["C", 0.8333, 0.8333, 0.5402], ["C", 0.6667, 1.0, 0.5402], ["C", 0.8333, 0.3333, 0.5402], ["C", 0.0, 0.6667, 0.5402], ["C", 0.0, 0.1667, 0.5402], ["Si", 0.1667, 0.5, 0.498], ["Si", 0.3333, 0.8333, 0.498], ["Si", 0.1667, 1.0, 0.498], ["Si", 0.3333, 0.3333, 0.498], ["Si", 0.5, 0.6667, 0.498], ["Si", 0.5, 0.1667, 0.498], ["Si", 0.6667, 0.5, 0.498], ["Si", 0.8333, 0.8333, 0.498], ["Si", 0.6667, 1.0, 0.498], ["Si", 0.8333, 0.3333, 0.498], ["Si", 0.0, 0.6667, 0.498], ["Si", 0.0, 0.1667, 0.498], ["C", 0.1667, 0.6667, 0.484], ["C", 0.3333, 0.0, 0.484], ["C", 0.1667, 0.1667, 0.484], ["C", 0.3333, 0.5, 0.484], ["C", 0.5, 0.8333, 0.484], ["C", 0.5, 0.3333, 0.484], ["C", 0.6667, 0.6667, 0.484], ["C", 0.8333, 0.0, 0.484], ["C", 0.6667, 0.1667, 0.484], ["C", 0.8333, 0.5, 0.484], ["C", 0.0, 0.8333, 0.484], ["C", 0.0, 0.3333, 0.484], ["Si", 0.1667, 0.6667, 0.442], ["Si", 0.3333, 0.0, 0.442], ["Si", 0.1667, 0.1667, 0.442], ["Si", 0.3333, 0.5, 0.442], ["Si", 0.5, 0.8333, 0.442], ["Si", 0.5, 0.3333, 0.442], ["Si", 0.6667, 0.6667, 0.442], ["Si", 0.8333, 0.0, 0.442], ["Si", 0.6667, 0.1667, 0.442], ["Si", 0.8333, 0.5, 0.442], ["Si", 0.0, 0.8333, 0.442], ["Si", 0.0, 0.3333, 0.442], ["C", 1.0, 0.5, 0.4281], ["C", 0.1667, 0.8333, 0.4281], ["C", 0.0, 0.0, 0.4281], ["C", 0.1667, 0.3333, 0.4281], ["C", 0.3333, 0.6667, 0.4281], ["C", 0.3333, 0.1667, 0.4281], ["C", 0.5, 0.5, 0.4281], ["C", 0.6667, 0.8333, 0.4281], ["C", 0.5, 1.0, 0.4281], ["C", 0.6667, 0.3333, 0.4281], ["C", 0.8333, 0.6667, 0.4281], ["C", 0.8333, 0.1667, 0.4281], ["Si", 1.0, 0.5, 0.3859], ["Si", 0.1667, 0.8333, 0.3859], ["Si", 0.0, 0.0, 0.3859], ["Si", 0.1667, 0.3333, 0.3859], ["Si", 0.3333, 0.6667, 0.3859], ["Si", 0.3333, 0.1667, 0.3859], ["Si", 0.5, 0.5, 0.3859], ["Si", 0.6667, 0.8333, 0.3859], ["Si", 0.5, 1.0, 0.3859], ["Si", 0.6667, 0.3333, 0.3859], ["Si", 0.8333, 0.6667, 0.3859], ["Si", 0.8333, 0.1667, 0.3859], ["C", 0.1667, 0.6667, 0.3719], ["C", 0.3333, 0.0, 0.3719], ["C", 0.1667, 0.1667, 0.3719], ["C", 0.3333, 0.5, 0.3719], ["C", 0.5, 0.8333, 0.3719], ["C", 0.5, 0.3333, 0.3719], ["C", 0.6667, 0.6667, 0.3719], ["C", 0.8333, 0.0, 0.3719], ["C", 0.6667, 0.1667, 0.3719], ["C", 0.8333, 0.5, 0.3719], ["C", 0.0, 0.8333, 0.3719], ["C", 0.0, 0.3333, 0.3719], ["H", 0.1667, 0.6667, 0.3481], ["H", 0.3333, 0.0, 0.3481], ["H", 0.1667, 0.1667, 0.3481], ["H", 0.3333, 0.5, 0.3481], ["H", 0.5, 0.8333, 0.3481], ["H", 0.5, 0.3333, 0.3481], ["H", 0.6667, 0.6667, 0.3481], ["H", 0.8333, 0.0, 0.3481], ["H", 0.6667, 0.1667, 0.3481], ["H", 0.8333, 0.5, 0.3481], ["H", 0.0, 0.8333, 0.3481], ["H", 0.0, 0.3333, 0.3481], ["Si", 0.9942, 0.4956, 0.0014], ["Si", 0.1667, 0.8316, 0.001], ["Si", 0.0009, 0.0016, 0.0022], ["Si", 0.165, 0.33, 0.9982], ["Si", 0.3268, 0.6599, 0.998], ["Si", 0.3317, 0.165, 0.0005], ["Si", 0.5047, 0.5028, 0.9971], ["Si", 0.6668, 0.8335, 0.9981], ["Si", 0.5018, 0.998, 0.0002], ["Si", 0.6655, 0.3314, 0.0015], ["Si", 0.8351, 0.6698, 0.0008], ["Si", 0.833, 0.1658, 0.9999], ["C", 0.1638, 0.6639, 0.0136], ["C", 0.3345, 0.999, 0.0134], ["C", 0.1675, 0.1668, 0.0146], ["C", 0.3341, 0.4982, 0.0125], ["C", 0.4968, 0.8292, 0.0128], ["C", 0.4984, 0.3328, 0.0132], ["C", 0.6673, 0.6676, 0.0134], ["C", 0.833, 0.9994, 0.0142], ["C", 0.6658, 0.1652, 0.0144], ["C", 0.831, 0.5002, 0.0149], ["C", 0.0017, 0.834, 0.0148], ["C", 0.9998, 0.3321, 0.0137], ["Si", 0.1665, 0.666, 0.0559], ["Si", 0.3338, 0.9998, 0.056], ["Si", 0.1671, 0.1674, 0.0562], ["Si", 0.3339, 0.4998, 0.055], ["Si", 0.4992, 0.8319, 0.0553], ["Si", 0.4993, 0.3337, 0.0557], ["Si", 0.6661, 0.6668, 0.0556], ["Si", 0.8329, 0.9997, 0.0559], ["Si", 0.6664, 0.1662, 0.0562], ["Si", 0.8327, 0.5001, 0.0565], ["Si", 0.0, 0.8332, 0.0565], ["Si", 0.0002, 0.3328, 0.0558], ["C", 0.1667, 0.5, 0.07], ["C", 0.3333, 0.8333, 0.07], ["C", 0.1667, 1.0, 0.07], ["C", 0.3333, 0.3333, 0.07], ["C", 0.5, 0.6667, 0.07], ["C", 0.5, 0.1667, 0.07], ["C", 0.6667, 0.5, 0.07], ["C", 0.8333, 0.8333, 0.07], ["C", 0.6667, 1.0, 0.07], ["C", 0.8333, 0.3333, 0.07], ["C", 0.0, 0.6667, 0.07], ["C", 0.0, 0.1667, 0.07], ["Si", 0.1667, 0.5, 0.1121], ["Si", 0.3333, 0.8333, 0.1121], ["Si", 0.1667, 1.0, 0.1121], ["Si", 0.3333, 0.3333, 0.1121], ["Si", 0.5, 0.6667, 0.1121], ["Si", 0.5, 0.1667, 0.1121], ["Si", 0.6667, 0.5, 0.1121], ["Si", 0.8333, 0.8333, 0.1121], ["Si", 0.6667, 1.0, 0.1121], ["Si", 0.8333, 0.3333, 0.1121], ["Si", 0.0, 0.6667, 0.1121], ["Si", 0.0, 0.1667, 0.1121], ["C", 0.1667, 0.6667, 0.1262], ["C", 0.3333, 0.0, 0.1262], ["C", 0.1667, 0.1667, 0.1262], ["C", 0.3333, 0.5, 0.1262], ["C", 0.5, 0.8333, 0.1262], ["C", 0.5, 0.3333, 0.1262], ["C", 0.6667, 0.6667, 0.1262], ["C", 0.8333, 0.0, 0.1262], ["C", 0.6667, 0.1667, 0.1262], ["C", 0.8333, 0.5, 0.1262], ["C", 0.0, 0.8333, 0.1262], ["C", 0.0, 0.3333, 0.1262], ["Si", 0.1667, 0.6667, 0.1682], ["Si", 0.3333, 0.0, 0.1682], ["Si", 0.1667, 0.1667, 0.1682], ["Si", 0.3333, 0.5, 0.1682], ["Si", 0.5, 0.8333, 0.1682], ["Si", 0.5, 0.3333, 0.1682], ["Si", 0.6667, 0.6667, 0.1682], ["Si", 0.8333, 0.0, 0.1682], ["Si", 0.6667, 0.1667, 0.1682], ["Si", 0.8333, 0.5, 0.1682], ["Si", 0.0, 0.8333, 0.1682], ["Si", 0.0, 0.3333, 0.1682], ["C", 1.0, 0.5, 0.1821], ["C", 0.1667, 0.8333, 0.1821], ["C", 0.0, 0.0, 0.1821], ["C", 0.1667, 0.3333, 0.1821], ["C", 0.3333, 0.6667, 0.1821], ["C", 0.3333, 0.1667, 0.1821], ["C", 0.5, 0.5, 0.1821], ["C", 0.6667, 0.8333, 0.1821], ["C", 0.5, 1.0, 0.1821], ["C", 0.6667, 0.3333, 0.1821], ["C", 0.8333, 0.6667, 0.1821], ["C", 0.8333, 0.1667, 0.1821], ["Si", 1.0, 0.5, 0.2242], ["Si", 0.1667, 0.8333, 0.2242], ["Si", 0.0, 0.0, 0.2242], ["Si", 0.1667, 0.3333, 0.2242], ["Si", 0.3333, 0.6667, 0.2242], ["Si", 0.3333, 0.1667, 0.2242], ["Si", 0.5, 0.5, 0.2242], ["Si", 0.6667, 0.8333, 0.2242], ["Si", 0.5, 1.0, 0.2242], ["Si", 0.6667, 0.3333, 0.2242], ["Si", 0.8333, 0.6667, 0.2242], ["Si", 0.8333, 0.1667, 0.2242], ["C", 0.1667, 0.6667, 0.2383], ["C", 0.3333, 0.0, 0.2383], ["C", 0.1667, 0.1667, 0.2383], ["C", 0.3333, 0.5, 0.2383], ["C", 0.5, 0.8333, 0.2383], ["C", 0.5, 0.3333, 0.2383], ["C", 0.6667, 0.6667, 0.2383], ["C", 0.8333, 0.0, 0.2383], ["C", 0.6667, 0.1667, 0.2383], ["C", 0.8333, 0.5, 0.2383], ["C", 0.0, 0.8333, 0.2383], ["C", 0.0, 0.3333, 0.2383], ["H", 0.1667, 0.6667, 0.2621], ["H", 0.3333, 0.0, 0.2621], ["H", 0.1667, 0.1667, 0.2621], ["H", 0.3333, 0.5, 0.2621], ["H", 0.5, 0.8333, 0.2621], ["H", 0.5, 0.3333, 0.2621], ["H", 0.6667, 0.6667, 0.2621], ["H", 0.8333, 0.0, 0.2621], ["H", 0.6667, 0.1667, 0.2621], ["H", 0.8333, 0.5, 0.2621], ["H", 0.0, 0.8333, 0.2621], ["H", 0.0, 0.3333, 0.2621], ["Sc", 0.8154, 0.4758, 0.6738], ["Al", 0.4015, 0.3797, 0.8403], ["Al", 0.1706, 0.1574, 0.9427], ["O", 0.3259, 0.1584, 0.963], ["O", 0.692, 0.4585, 0.9163], ["Al", 0.8476, 0.9986, 0.6707], ["Sc", 0.3357, 0.4868, 0.9399], ["O", 0.9474, 0.2065, 0.8041], ["Al", 0.9295, 0.5069, 0.7775], ["N", 0.9353, 0.0737, 0.8716], ["O", 0.9298, 0.9757, 0.7808], ["O", 0.8897, 0.3432, 0.6942], ["O", 0.3707, 0.8455, 0.8999], ["N", 0.853, 0.448, 0.8138], ["Sc", 0.349, 0.6917, 0.8711], ["O", 0.9664, 0.4855, 0.9651], ["O", 0.6942, 0.5326, 0.7035], ["N", 0.3421, 0.6856, 0.6509], ["O", 1.0, 0.6946, 0.6935], ["O", 0.3624, 0.9132, 0.6951], ["O", 0.3607, 0.0143, 0.8517], ["Sc", 0.5307, 0.0394, 0.8777], ["O", 0.074, 0.4668, 0.7734], ["O", 0.5585, 0.8217, 0.8586], ["O", 0.5113, 0.9966, 0.9628], ["O", 0.8588, 0.1619, 0.645], ["O", 0.3232, 0.1745, 0.6467], ["O", 0.816, 0.4673, 0.7467], ["O", 0.9631, 0.5939, 0.9145], ["Sc", 0.9795, 0.0407, 0.7299], ["O", 0.7697, 0.5566, 0.8586], ["Al", 0.675, 0.7031, 0.7111], ["Sc", 0.3199, 0.2389, 0.7846], ["Sc", 0.3428, 0.5461, 0.6831], ["Sc", 0.4738, 0.1492, 0.6743], ["O", 0.6437, 0.984, 0.7948], ["Sc", 0.5526, 0.5687, 0.7775], ["Al", 0.6389, 0.3863, 0.7315], ["O", 0.1403, 0.8274, 0.6467], ["Al", 0.9307, 0.9354, 0.8955], ["O", 0.0658, 0.9028, 0.7412], ["Sc", 0.5037, 0.3077, 0.9337], ["N", 0.1021, 0.9756, 0.9144], ["O", 0.613, 0.2221, 0.7139], ["O", 0.2741, 0.1163, 0.7045], ["Al", 0.677, 0.0049, 0.9462], ["N", 0.7808, 0.7504, 0.9032], ["Al", 0.8224, 0.6015, 0.8952], ["N", 0.6457, 0.3237, 0.6502], ["N", 0.0384, 0.8735, 0.8256], ["O", 0.531, 0.331, 0.8332], ["Al", 0.7054, 0.3688, 0.8422], ["O", 0.2239, 0.5912, 0.7098], ["O", 0.3161, 0.3536, 0.6908], ["Al", 0.7682, 0.1875, 0.7151], ["Al", 0.0352, 0.2889, 0.7641], ["Al", 0.6911, 0.694, 0.9437], ["N", 0.0108, 0.9988, 0.6494], ["Al", 0.834, 0.1646, 0.8856], ["O", 0.2992, 0.6364, 0.9617], ["Al", 0.3153, 0.2806, 0.7255], ["O", 0.3139, 0.8165, 0.7518], ["O", 0.2453, 0.5289, 0.9028], ["N", 0.2253, 0.2145, 0.8472], ["O", 0.8175, 0.1543, 0.9641], ["N", 0.6636, 0.6861, 0.816], ["Al", 0.8215, 0.5012, 0.9471], ["Al", 0.0167, 0.8468, 0.9471], ["Al", 0.9883, 0.3087, 0.6673], ["O", 0.1641, 0.8369, 0.9636], ["O", 0.0007, 0.4802, 0.6474], ["Sc", 0.2835, 0.9627, 0.7355], ["O", 0.0178, 0.1684, 0.6905], ["Sc", 0.8569, 0.6679, 0.8192], ["N", 0.8552, 0.8546, 0.6981], ["O", 0.8406, 0.6637, 0.6464], ["N", 0.8644, 0.1556, 0.7461], ["Sc", 0.5273, 0.8757, 0.6765], ["O", 0.7161, 0.0313, 0.6929], ["N", 0.1652, 0.3161, 0.9602], ["O", 0.4196, 0.6518, 0.7726], ["O", 0.672, 0.3429, 0.9649], ["O", 0.0212, 0.0018, 0.9654], ["N", 0.4745, 0.3513, 0.7517], ["Sc", 0.1555, 0.328, 0.8782], ["Sc", 0.8995, 0.6915, 0.7327], ["Sc", 0.2754, 0.1026, 0.8808], ["N", 0.5248, 0.515, 0.9581], ["Sc", 0.2498, 0.8882, 0.8202], ["O", 0.1008, 0.4153, 0.8423], ["Al", 0.0479, 0.8991, 0.7818], ["O", 0.9747, 0.6972, 0.778], ["N", 0.5068, 0.7084, 0.708], ["Al", 0.9686, 0.8188, 0.6685], ["Sc", 0.5311, 0.8018, 0.8121], ["O", 0.2512, 0.0176, 0.7832], ["N", 0.7537, 0.2319, 0.8571], ["O", 0.2898, 0.2811, 0.9121], ["O", 0.503, 0.0139, 0.646], ["Al", 0.181, 0.1799, 0.6703], ["Al", 0.9138, 0.3234, 0.8298], ["Sc", 0.6353, 0.6842, 0.8616], ["Sc", 0.1946, 0.7219, 0.6788], ["N", 0.306, 0.724, 0.8263], ["Al", 0.8137, 0.0556, 0.7814], ["N", 0.4482, 0.1295, 0.9072], ["O", 0.981, 0.3109, 0.9034], ["Sc", 0.0215, 0.0671, 0.8311], ["O", 0.683, 0.8615, 0.6472], ["N", 0.1704, 0.237, 0.7536], ["O", 0.4278, 0.5228, 0.8643], ["N", 0.6725, 0.8405, 0.9599], ["N", 0.8478, 0.6808, 0.9616], ["O", 0.3621, 0.4285, 0.8049], ["Al", 0.3691, 0.6996, 0.7373], ["O", 0.6875, 0.0458, 0.9084], ["Sc", 0.0706, 0.4876, 0.9271], ["Sc", 0.3435, 0.9472, 0.9333], ["Sc", 0.2345, 0.5324, 0.8058], ["O", 0.155, 0.3302, 0.647], ["O", 0.7152, 0.6855, 0.749]]}, "definitions": "The barrier for holes is the channel's valence edge less the insulator's, and that for electrons is the insulator's conduction edge less the channel's. By our own rule, the glass's valence edge passes over one filled level for every 20 anions, which in oxides usually puts it 0.2 to 0.7 eV under the highest, and with nitrogen can put it further. Its conduction edge passes over up to as many empty levels that are spread over fewer than ten atoms.", "run_times": ["r²SCAN and HSE06 on the channel's crystal (8 atoms): 8 s on 16 vCPUs (Intel Xeon).", "melt, quench and vibrations of the glass with PET-MAD, 6 runs (120 atoms): 1,239 to 2,184 s each on 4 vCPUs (AMD EPYC, Intel Xeon).", "r²SCAN relaxation of the glass in the DFT code, 6 runs (120 atoms): 134 to 387 s each on 16 vCPUs (AMD EPYC).", "levels of the glass in the DFT code, once with HSE06 and twice with dielectric-dependent PBE0, 6 runs (120 atoms): 192 to 407 s each on 16 vCPUs (AMD EPYC).", "melt and quench of the insulator on the channel with PET-MAD, 10 runs (289 atoms): 749 to 1,303 s each on 16 vCPUs (AMD EPYC, Intel Xeon).", "r²SCAN relaxation of the stack in the DFT code, 10 runs (385 atoms): 165 to 836 s each on 16 vCPUs (AMD EPYC, Intel Xeon)."]}